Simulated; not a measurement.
{"formula": "Cs2Ba3(P2O7)2", "space_group": "P2_12_12_1", "property": "relaxed structure and ground state", "method": {"name": "PBEsol", "program": "VASP 6.6.1", "in_general": "The crystal is relaxed with density functional theory in VASP, a plane-wave PAW code, using PBEsol, a GGA functional, with spin. DFT starts from a learned potential's guess (PET-MAD or PET-OMat) where that lies near the starting structure, and from the starting structure too where the guess goes far. A few collinear magnetic orders are tried wherever a moment survives, and the relaxation keeps the starting symmetry unless such an order lowers it. All this is at 0 K, for perfectly ordered crystals, without zero-point energy, spin–orbit coupling, a Hubbard U or long-range dispersion forces. VASP gives the energies, forces and stresses, and our own optimiser moves the atoms and the cell, with the stress corrected for the finite cutoff."}, "structure": {"cell": {"a": 8.949, "b": 9.623, "c": 18.68}, "sites": [["Cs", "4a", 0.0846, 0.1966, 0.1254], ["Cs", "4a", 0.2267, 0.6658, 0.8267], ["Ba", "4a", 0.063, 0.0338, 0.5075], ["Ba", "4a", 0.0857, 0.1477, 0.8857], ["Ba", "4a", 0.2524, 0.6679, 0.163], ["P", "4a", 0.0211, 0.8722, 0.0113], ["P", "4a", 0.1069, 0.9562, 0.7142], ["P", "4a", 0.117, 0.9545, 0.2956], ["P", "4a", 0.2159, 0.5884, 0.4934], ["O", "4a", 0.002, 0.4834, 0.7238], ["O", "4a", 0.0314, 0.3057, 0.5588], ["O", "4a", 0.0418, 0.4853, 0.2282], ["O", "4a", 0.0496, 0.7629, 0.0688], ["O", "4a", 0.0887, 0.8128, 0.6812], ["O", "4a", 0.1132, 0.074, 0.6592], ["O", "4a", 0.1148, 0.7139, 0.5049], ["O", "4a", 0.1183, 0.463, 0.4562], ["O", "4a", 0.1484, 0.9926, 0.374], ["O", "4a", 0.1464, 0.9781, 0.0012], ["O", "4a", 0.1634, 0.3904, 0.9364], ["O", "4a", 0.1757, 0.8077, 0.2802], ["O", "4a", 0.2186, 0.4689, 0.063], ["O", "4a", 0.2238, 0.0594, 0.2489]], "relaxed_in": "PBEsol", "starting_structure": "a measured one from the Crystallography Open Database", "before_relaxation": {"space_group": "P2_12_12_1", "cell": {"a": 9.017, "b": 9.606, "c": 18.689}, "sites": [["Cs", "4a", 0.0827, 0.1917, 0.1283], ["Cs", "4a", 0.2325, 0.6683, 0.8304], ["Ba", "4a", 0.0671, 0.0263, 0.5092], ["Ba", "4a", 0.0837, 0.147, 0.8845], ["Ba", "4a", 0.2485, 0.6662, 0.163], ["P", "4a", 0.0193, 0.8733, 0.0101], ["P", "4a", 0.1033, 0.9589, 0.7141], ["P", "4a", 0.1192, 0.9559, 0.2944], ["P", "4a", 0.2122, 0.5924, 0.4945], ["O", "4a", 0.0076, 0.4829, 0.7265], ["O", "4a", 0.0327, 0.3072, 0.5587], ["O", "4a", 0.0329, 0.4915, 0.2318], ["O", "4a", 0.0467, 0.7639, 0.0676], ["O", "4a", 0.0872, 0.817, 0.68], ["O", "4a", 0.1141, 0.0754, 0.6603], ["O", "4a", 0.1149, 0.7193, 0.5041], ["O", "4a", 0.1158, 0.4661, 0.4591], ["O", "4a", 0.1437, 0.9924, 0.3729], ["O", "4a", 0.1456, 0.9754, 0.0007], ["O", "4a", 0.1679, 0.3882, 0.9384], ["O", "4a", 0.1747, 0.8087, 0.2803], ["O", "4a", 0.225, 0.4612, 0.0643], ["O", "4a", 0.2344, 0.0559, 0.2519]]}}, "values": {"volume_Å3_per_atom": 17.48, "density_g_per_cm3": 4.24, "formation_energy_eV_per_atom": -2.707, "band_gap_eV": 4.91, "least_direct_gap_eV": 4.91, "magnetic_order": "none"}, "measured": ["The calculation began from the structure of COD 7037898 (Li et al., Dalton Transactions, 2016, doi:10.1039/c5dt05026j)."], "notes_on_the_results": {"notes": ["Relaxed Cs₂Ba₃(P₂O₇)₂: space group P2_12_12_1, 92 atoms in the primitive cell, 17.48 Å³ per atom, 4.24 g/cm³", "Neighbours: Cs1 has 11 O at 2.94 to 3.61 Å and 4 P at 3.40 to 3.68 Å [1 more O at 3.81 Å]. Cs2 has 10 O at 3.05 to 3.58 Å [1 more O at 3.80 Å]. Ba1 has 8 O at 2.61 to 3.11 Å. Ba2 and Ba3 have 7 O at 2.55 to 2.94 Å [more O from 3.60 Å]. P1, P2 and P4 have 4 O at 1.52 to 1.65 Å. P3 has 4 O at 1.52 to 1.64 Å and 1 Cs at 3.40 Å. O1, O2, O4, O6, O10 and O11 have 1 P at 1.52 to 1.54 Å, 2 Ba at 2.61 to 2.89 Å and 1 Cs at 3.18 to 3.55 Å. O3 has 1 P at 1.52 Å, 1 Ba at 2.85 Å and 3 Cs (1 at 3.13, 1 at 3.40 and 1 at 3.59 Å). O5 has 1 P at 1.52 Å, 1 Ba at 2.55 Å and 2 Cs at 3.11 and 3.30 Å. O7 has 1 P at 1.52 Å, 2 Ba at 2.79 and 3.11 Å and 2 Cs at 3.02 and 3.61 Å. O8 and O14 have 2 P at 1.64 to 1.65 Å (130 to 133° apart) and 2 Cs at 2.94 to 3.27 Å. O9 has 1 P at 1.54 Å, 2 Ba at 2.64 and 2.74 Å and 2 Cs at 3.53 and 3.58 Å. O12 and O13 have 1 P at 1.53 Å, 2 Ba at 2.66 to 2.94 Å and 1 Cs at 3.11 Å. The shortest Ba–P distance is 3.30 Å.", "Formation energy: −2.707 eV per atom, from bcc Cs (space group Im-3m), bcc Ba (space group Im-3m), black P (space group Cmce; measured enthalpies usually start from red P or else from white P, which lies higher) and O₂ molecules.", "Magnetism: no moments survive from a start with parallel spins.", "Band gap (PBEsol): 4.91 eV, direct, at Γ. The valence bands are as high at the zone-boundary point k = (0, 0, 0.5), to within 0.01 eV. Here k is in the reciprocal axes of the conventional cell."]}, "run_times": {"this_calculation": ["The learned potential PET-MAD, first guess at the structure, which DFT may not use (92 atoms): 31 s on 4 vCPUs (AMD EPYC).", "VASP, PBEsol single point, 2 runs (92 atoms): 25 min (4 k-points, spin-polarised, light settings) and 36 min (18 k-points) on 32 vCPUs (Intel Xeon).", "The learned potential PET-OMat, finite-difference Hessian to precondition DFT's relaxation (92 atoms): 41 s on 4 vCPUs (AMD EPYC).", "VASP, PBEsol relaxation (92 atoms, 4 k-points, 5 steps): 84 min on 32 vCPUs (Intel Xeon).", "VASP, PBEsol single point with band energies (92 atoms, 8 k-points, bands at 37 k-points): 1.7 h on 32 vCPUs (Intel Xeon).", "Together these used 133 vCPU-hours."]}}